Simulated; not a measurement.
{"subject": "Diffusion of one Mo adatom on Ag(100)", "series": ["Adatoms on Ag(100), in which the adatom changes", "Mo adatoms on metals' fcc (100) faces, in which the substrate's metal changes"], "substrate": "The cell has Ag₈₀ and one adatom, in 11.53 × 11.53 Å at 90°, and is 23.7 Å high. It was cut from the fcc crystal (a = 4.077 Å in r²SCAN+rVV10), with close-packed rows along x, and its lowest 32 atoms are held. The clean slab was relaxed in each semilocal method, also from one random shake, which found nothing lower by over 0.02 eV. No other reconstruction was tried, whatever the real face does.", "method": {"r²SCAN+rVV10": "Plane-wave PAW in the DFT code, with a cutoff of 450 eV (the middle of a smooth one), 3 × 3 k-points centred on Γ, Gaussian smearing of 0.15 eV extrapolated to zero, and a dipole correction. Spin is collinear, with a free moment. Each site and saddle is converged to 0.03 eV/Å on DFT's own forces, and each saddle's DFT curvature along its path is negative or nearly zero, unless a doubt says otherwise. Forces had an SCF tolerance of 1e-6 eV an atom, which is looser than the default. Each energy had the default, and the program's search for lower electronic states.", "PBEsol": "Converged in the same way at its own lattice constant (-0.6%), with a cutoff of 420 eV. Its points began at r²SCAN+rVV10's, and it had no search of its own for other sites or paths.", "RPBE": "Converged in the same way at its own lattice constant (+3.3%), with a cutoff of 420 eV. Its points began at r²SCAN+rVV10's, and it had no search of its own for other sites or paths.", "search": "The learned potential PET-MAD-S v1.6.0 and then PET-OMat-S v1.0.0, corrected to this case's 17 r²SCAN+rVV10 points, proposed the structures. From 4 unlike places it found 1 site and traced 1 path between sites, and 2 exchanges with one surface atom, of which DFT followed the lowest if it came within about 0.6 eV of the hops. Every energy here is DFT's, but which sites a saddle joins, and the stability of each point in other directions, rest on that corrected potential.", "left_out": "The energies have no zero-point or thermal part, and no spin–orbit coupling. The cell is neutral, and the surface has no defects but those named."}, "known_errors": ["Against 87 measured barriers on flat faces, mostly of metals, r²SCAN+rVV10's median error is 26% (0.08 eV), more often too high than too low, which misses our mark of 20%. Between cases that share an adatom or a substrate and differ by over 0.1 eV, it has the right order in 169 of 186 pairs, with a mean error of 47% of the mean difference. The measurements have errors too, and those of different laboratories sometimes differ severalfold. On the 67 that all three have, the median errors are 25% in r²SCAN+rVV10, 26% in PBEsol and 19% in RPBE.", "Against 26 measured adsorption energies of metal atoms, nearly all on metals, r²SCAN+rVV10's median error is 26% (0.53 eV; always guessing the measured median gives 15%), and it binds too strongly in 21. That misses our mark of 10%.", "A harder search from other starts, begun on another potential, was made for 24 random cases of this sort. It changed none of 31 barriers by over 0.03 eV, and 2 more had a value in only one of the searches. Rearranged structures are only met by chance, and it met one over 0.1 eV below the usual search's lowest in 1 of those cases. In one its lowest site was 1.6 eV (20%) higher.", "In 15 random cases on flat metals, two more layers with a finer k-mesh and more vacuum changed barriers by a mean of 0.01 eV (2% of their mean size) and at most 0.03 eV, and adsorption energies by a mean of 0.04 eV (1% or less of their mean size) and at most 0.14 eV. In 1 case the larger cell gave no barrier. In one more the two cells' lowest sites were unlike structures, 2.8 eV apart.", "In 11 random cases on flat metals, a wider cell changed barriers by a mean of 0.01 eV (3% of their mean size) and at most 0.07 eV, and adsorption energies by a mean of 0.04 eV (1% of their mean size) and at most 0.11 eV. In one more the two cells' lowest sites were unlike structures, 1.1 eV apart."], "meanings": "An adsorption energy is from the clean slab and the free atom, and is negative where the atom binds. A barrier for hopping is the highest saddle on the lowest route that was found from the adatom's lowest site to a copy of it, less that site's energy. A structure counts as rearranged, and not as a site, if an atom of the slab has left its place, or if the adatom lies over 2 Å below where it would touch the slab from above (by covalent radii). In an exchange the adatom takes a surface atom's place, and that atom becomes the adatom. Its barrier also counts from the lowest site.", "energies_eV": {"barrier for hopping, in the easiest direction": {"r²SCAN+rVV10": 0.452, "PBEsol": 0.61, "RPBE": 0.457}, "barrier for exchange with a surface atom": {"r²SCAN+rVV10": 0.662, "PBEsol": 0.601, "RPBE": 0.423}, "adsorption energy": {"r²SCAN+rVV10": -2.103, "PBEsol": -2.496, "RPBE": -1.642}}, "agreement_between_methods": ["The barrier for hopping spans 0.158 eV among these 3 methods, or 31% of their mean size.", "The adsorption energy spans 0.854 eV among these 3 methods, or 41% of their mean size.", "Of the easiest hop and exchange, the easiest hop is lower in r²SCAN+rVV10, while exchange is lower in RPBE, while the two lie within 0.02 eV in PBEsol.", "They agree on the sign of each energy that more than one of them gives."], "rates_per_second": {"about": "At 25, 100, 250 and 400 °C, for crossing one copy of that saddle from the site that its barrier counts from, by transition-state theory with no tunnelling or recrossing. Every method takes r²SCAN+rVV10's prefactors, which treat the adatom alone, on a held slab, as a quantum harmonic oscillator. The prefactors haven't been checked against measurements, and an error of 0.1 eV in a barrier changes a rate 49-fold at 25 °C and 5.6-fold at 400 °C.", "hopping, in the easiest direction": {"prefactor": "2.7e12, 2.7e12, 2.7e12, 2.7e12 (from vibrations of 2.4, 2.5 and 3.3 THz at the site, and 2.1 and 3.4 THz across the saddle)", "r²SCAN+rVV10": "6.2e4, 2.1e6, 1.2e8, 1.1e9", "PBEsol": "1.3e2, 1.6e4, 3.6e6, 7.3e7", "RPBE": "5.1e4, 1.8e6, 1.1e8, 1.0e9", "fastest_over_slowest": "4.7e2, 1.4e2, 33, 15"}, "exchange with a surface atom": {"prefactor": "2.7e12, 2.7e12, 2.7e12, 2.7e12 (assumed to be that for hopping in the easiest direction, so these rates may be tenfold off or more)", "r²SCAN+rVV10": "1.7e1, 3.1e3, 1.1e6, 3.0e7", "PBEsol": "1.9e2, 2.1e4, 4.4e6, 8.5e7", "RPBE": "1.9e5, 5.2e6, 2.3e8, 1.8e9", "fastest_over_slowest": "1.1e4, 1.7e3, 2.0e2, 62"}}, "routes_in_r²SCAN+rVV10": {"barrier for hopping, in the easiest direction": "Routes of this height span the whole plane. On the corrected potential one of them has 1 move, of 2.9 Å, and advances by (-2.9, 0.0) Å.", "barrier for exchange with a surface atom": "On the corrected potential the Ag atom that is pushed out ends 4.1 Å from where the adatom was."}, "sites_and_saddles_in_r²SCAN+rVV10": {"lowest site": {"place": "a fourfold hollow", "nearest_neighbours_A": "4 Ag at 2.84", "height_over_the_clean_slab's_outermost_atom_A": 1.92, "most_displaced_atom_of_the_slab": "Ag, by 0.05 Å", "adatom's_Bader_charge_e": 0.39, "adatom's_Hirshfeld_moment_muB": 4.47, "cell's_moment_muB": 4.92, "change_in_the_work_function_eV": -0.32, "atoms_around_the_adatom_A": "Mo 0.00 0.00 0.00; Ag 1.48 -1.48 -1.92; Ag -1.48 -1.48 -1.92; Ag 1.48 1.48 -1.92; Ag -1.48 1.48 -1.92; Ag 0.00 0.00 -3.94"}, "saddle of the hop": {"energy_over_the_lowest_site_eV": 0.452, "place": "a bridge", "nearest_neighbours_A": "2 Ag at 2.75", "height_over_the_clean_slab's_outermost_atom_A": 2.21, "most_displaced_atom_of_the_slab": "Ag, by 0.11 Å", "adatom's_Bader_charge_e": 0.32, "adatom's_Hirshfeld_moment_muB": 4.81, "cell's_moment_muB": 5.22, "change_in_the_work_function_eV": -0.34, "adatom's_rough_share_of_the_motion_along_the_path": 0.96, "atoms_around_the_adatom_A": "Mo 0.00 0.00 0.00; Ag 1.50 0.00 -2.30; Ag -1.51 0.00 -2.30; Ag 1.43 2.85 -2.17; Ag 1.43 -2.85 -2.17; Ag -1.44 2.85 -2.17; Ag -1.44 -2.85 -2.18"}, "saddle of the exchange": {"energy_over_the_lowest_site_eV": 0.662, "nearest_neighbours_A": "2 Ag at 2.71, 1 Ag at 2.72, 1 Ag at 2.94", "height_over_the_clean_slab's_outermost_atom_A": 1.38, "most_displaced_atom_of_the_slab": "Ag, by 1.58 Å, with its neighbours 2 Ag at 2.62, 1 Mo at 2.72, 1 Ag at 2.89, 1 Ag at 2.94 Å", "adatom's_Bader_charge_e": 0.46, "adatom's_Hirshfeld_moment_muB": 4.18, "cell's_moment_muB": 4.62, "change_in_the_work_function_eV": -0.1, "adatom's_rough_share_of_the_motion_along_the_path": 0.36, "atoms_around_the_adatom_A": "Mo 0.00 0.00 0.00; Ag 2.01 -1.13 -1.43; Ag -1.13 2.01 -1.43; Ag -1.90 -1.90 -0.43; Ag 1.85 1.85 -1.35; Ag 0.37 0.37 -3.27; Ag 0.44 -2.47 -3.35; Ag -2.47 0.44 -3.35"}, "end of the exchange": {"nearest_neighbours_A": "1 Ag at 2.79, 3 Ag at 2.90, 1 Ag at 2.91, 1 Ag at 2.92, 1 Ag at 2.95, 2 Ag at 2.96", "height_over_the_clean_slab's_outermost_atom_A": 0.08, "most_displaced_atom_of_the_slab": "Ag, by 2.81 Å, with its neighbours 1 Ag at 2.74, 2 Ag at 2.76, 1 Mo at 2.79 Å", "place": "in the place of the atom that it pushed out", "adatom's_Bader_charge_e": 0.57, "adatom's_Hirshfeld_moment_muB": 3.55, "cell's_moment_muB": 4.07, "change_in_the_work_function_eV": -0.1, "atoms_around_the_adatom_A": "Mo 0.00 0.00 0.00; Ag -1.52 1.52 1.77; Ag 1.42 -1.42 -2.09; Ag -0.03 -2.90 -0.09; Ag 2.90 0.03 -0.09; Ag -1.47 -1.41 -2.08; Ag 1.41 1.47 -2.09; Ag -1.47 1.47 -2.09; Ag -2.96 0.01 -0.04; Ag -0.01 2.96 -0.04; Ag 2.84 -2.85 -0.08; Ag 2.85 2.89 -0.08; Ag -2.90 -2.85 -0.08; Ag -0.02 0.02 -4.12; Ag -2.95 2.95 -0.08"}}, "clean_surface": {"work_function_eV": {"r²SCAN+rVV10": 4.29, "PBEsol": 4.39, "RPBE": 4.06}, "top_layer's_d_band_centre_from_the_Fermi_level_eV": {"r²SCAN+rVV10": {"Ag": -4.38}}}, "free_atom": {"moment_muB": {"r²SCAN+rVV10": 6.0, "PBEsol": 6.0, "RPBE": 6.0}}, "run_times": ["r²SCAN+rVV10 relaxation of a bulk metal in the DFT code (1 atoms): 8 s on 8 vCPUs (AMD EPYC).", "r²SCAN+rVV10 relaxation of a clean slab (80 atoms): 456 s on 16 vCPUs (AMD EPYC).", "search for sites and paths on the learned potential PET-MAD-S v1.6.0 (81 atoms): 322 s on 8 vCPUs (AMD EPYC).", "r²SCAN+rVV10 single points that steer the search in the DFT code, 6 runs (81 atoms): 161 to 336 s each on 16 vCPUs (AMD EPYC).", "search for sites and paths on the learned potential PET-OMat-S v1.0.0, corrected to the DFT points so far, 3 runs (81 atoms): 82 to 219 s each on 8 vCPUs (AMD EPYC, Intel Xeon).", "r²SCAN+rVV10 points that settle a minimum, and its search for lower states, in the DFT code, 2 runs (81 atoms): 612 to 646 s each on 16 vCPUs (AMD EPYC).", "r²SCAN+rVV10 points that settle a saddle, and its search for lower states, in the DFT code, 2 runs (81 atoms): 848 to 939 s each on 16 vCPUs (AMD EPYC).", "r²SCAN+rVV10 single point of a clean slab, with the search for lower states, in the DFT code (80 atoms): 440 s on 16 vCPUs (AMD EPYC).", "r²SCAN+rVV10 states of a free atom in the DFT code (1 atoms): 25 s on 8 vCPUs (AMD EPYC).", "r²SCAN+rVV10 single points for the adatom's vibrations in the DFT code, 2 runs (81 atoms): 622 to 834 s each on 16 vCPUs (AMD EPYC).", "PBEsol relaxation of a bulk metal in the DFT code (1 atoms): 8 s on 8 vCPUs (AMD EPYC).", "PBEsol relaxation of a clean slab, 2 runs (80 atoms): 26 to 237 s each on 16 vCPUs (AMD EPYC).", "PBEsol single point of a clean slab, with the search for lower states, in the DFT code (80 atoms): 247 s on 16 vCPUs (AMD EPYC).", "PBEsol states of a free atom in the DFT code (1 atoms): 10 s on 8 vCPUs (AMD EPYC).", "PBEsol points that settle a minimum, and its search for lower states, in the DFT code (81 atoms): 430 s on 16 vCPUs (Intel Xeon).", "PBEsol points that settle a saddle, and its search for lower states, in the DFT code, 2 runs (81 atoms): 538 to 682 s each on 16 vCPUs (AMD EPYC).", "RPBE relaxation of a bulk metal in the DFT code (1 atoms): 8 s on 8 vCPUs (AMD EPYC).", "RPBE relaxation of a clean slab, 2 runs (80 atoms): 24 to 261 s each on 16 vCPUs (AMD EPYC).", "RPBE single point of a clean slab, with the search for lower states, in the DFT code (80 atoms): 280 s on 16 vCPUs (AMD EPYC).", "RPBE states of a free atom in the DFT code (1 atoms): 9 s on 8 vCPUs (AMD EPYC).", "RPBE points that settle a minimum, and its search for lower states, in the DFT code (81 atoms): 422 s on 16 vCPUs (AMD EPYC).", "RPBE points that settle a saddle, and its search for lower states, in the DFT code, 2 runs (81 atoms): 362 to 571 s each on 16 vCPUs (AMD EPYC)."]}